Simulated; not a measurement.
{"material": "amorphous Ge₃₆Si₂₇Te₂₁Se₁₆", "family": "selector and phase-change alloys", "design": {"base": "Ge", "second": "Te", "second_percent": 21, "third": "Si", "third_percent": 27, "fourth": "Se", "fourth_percent": 16}, "nominal_atomic_percent": {"Ge": 36.0, "Se": 16.0, "Si": 27.0, "Te": 21.0}, "method": "One cell of this glass, which learned potentials quenched from the melt and DFT then relaxed. One cell's values scatter about the glass's. The melts were cooled under a load, which was chosen to bring six trial glasses near their measured densities. So fast a quench leaves more disorder than a real glass has, and the composition may really crystallise or unmix. VASP then calculated the cells in r²SCAN+rVV10 at one k-point, without spin. A cell counts as relaxed if no force is over 0.15 eV/Å. A learned potential proposes how the ions follow a strain or a field, and directions in which it slides are pinned. That can leave one cell's modulus a fifth too high. The moduli are Voigt's averages, an upper bound. Neighbours are counted within 0.4 Å of the sum of their covalent radii but not across four-membered rings, and their means are over the atoms. The mean bond length averages each kind of bond's median. The formation energy is from the elements' crystals and molecules, whose runs had their own cutoff and k-meshes, with no correction. The electrons' responses are plain r²SCAN's. The spectrum is of independent electrons on a finer mesh, with the empty bands raised by HSE06's shift. Tauc's line is fitted where α is 100,000 to 400,000 per cm. The index is at 1550 nm, from that spectrum alone. The index leaves out the defects' absorption, below the Tauc gap or under 0.25 eV in r²SCAN. A nearly gapless cell's index can be a fifth from the others'.", "check_against_measurements": {"summary": "Against measurements on chalcogenide films and glasses, this method's mean error, and its root-mean-square error in a change, were: density 3% low and 4% (32 cases, and 1 with no value); Young's modulus 14% low and 20% (32 cases); index 7% high and 11% (18 cases); dielectric constant κ 4% high and 24% (8 cases, and 2 with no value); Tauc gap 22% low and 29% (27 cases). Over amorphous materials of all sorts, they were 1% high and 2% for 50 bond lengths, and 1% high and 13% for 53 coordination numbers. Between like materials the Tauc gap did no better than predicting no change. There were too few cases to judge dielectric constant κ. No formation energy or thermal conductivity was compared.", "properties": {"density": {"bar": "met", "least_change_taken_as_resolved": "10%"}, "Young's modulus": {"bar": "missed, with an error in a change of 20%, against a bar of 13% and 44% for predicting no change", "least_change_taken_as_resolved": "22%"}, "refractive index": {"bar": "missed, with an error in a change of 11%, against a bar of 3.5% and 22% for predicting no change", "least_change_taken_as_resolved": "13%"}, "mean bond length": {"bar": "missed, with an error in a change of 2.7% among films, against a bar of 2% and 22% for predicting no change", "least_change_taken_as_resolved": "4%"}, "mean coordination number": {"bar": "missed, with an error in a change of 13% (15% among films), against a bar of 10% and 69% for predicting no change", "least_change_taken_as_resolved": "17%"}}, "failed": {"Tauc gap, between like materials": "an error in a change of 29%, against a bar of 9% and 24% for predicting no change"}}, "atoms_in_the_cell": {"Ge": 36, "Se": 16, "Si": 27, "Te": 21}, "density_g_per_cm3": 4.555, "youngs_modulus_gpa": 52.221, "mean_coordination": 3.26, "mean_bond_length_angstrom": 2.465, "formation_energy_ev_per_atom": 0.005, "static_dielectric_constant": 15.824, "refractive_index": 3.734, "tauc_gap_ev": 1.01, "bulk_modulus_gpa": 33.79, "shear_modulus_gpa": 21.016, "electronic_dielectric_constant": 12.057, "hse06_gap_between_levels_at_gamma_ev": 0.974, "failures": [], "structure_from_the_learned_potential": {"cubic_cell_side_angstrom": 13.911, "positions_angstrom": {"Ge": [[5.074, 7.048, 13.2], [7.178, 5.894, 4.047], [5.306, 10.601, 1.308], [5.944, 0.261, 5.248], [13.508, 13.252, 10.799], [7.305, 2.172, 2.158], [2.243, 13.16, 13.571], [10.506, 1.348, 2.098], [8.998, 7.257, 5.169], [8.376, 5.17, 11.125], [0.598, 7.677, 5.44], [5.272, 1.741, 3.427], [1.831, 0.399, 8.007], [7.192, 0.262, 0.256], [11.425, 10.28, 4.714], [4.904, 12.883, 0.392], [3.701, 2.049, 0.091], [12.27, 11.779, 2.895], [0.703, 10.335, 8.9], [8.978, 1.019, 10.609], [1.449, 5.956, 12.486], [12.662, 8.255, 3.918], [9.969, 5.309, 1.967], [3.809, 8.751, 0.583], [9.45, 9.38, 1.665], [12.132, 11.853, 6.574], [6.996, 8.328, 12.657], [10.975, 6.635, 9.089], [1.682, 2.808, 10.046], [13.46, 6.499, 9.099], [5.969, 5.009, 0.252], [7.641, 4.601, 2.01], [12.693, 1.204, 5.762], [1.97, 5.528, 0.976], [11.002, 6.33, 4.083], [9.655, 13.483, 0.517]], "Se": [[0.67, 11.16, 2.519], [5.318, 0.389, 10.79], [2.132, 0.795, 1.734], [8.499, 12.985, 9.267], [10.74, 13.722, 6.357], [12.098, 3.991, 11.532], [12.233, 6.827, 0.036], [10.522, 8.208, 10.879], [5.56, 4.784, 5.368], [2.597, 9.878, 12.746], [12.028, 10.759, 13.036], [5.968, 1.34, 7.359], [7.908, 12.925, 4.689], [5.963, 7.603, 2.863], [8.81, 9.638, 8.033], [5.609, 8.078, 6.644]], "Si": [[10.813, 11.31, 1.014], [10.402, 4.505, 10.082], [2.117, 7.722, 1.976], [7.277, 10.738, 4.72], [0.198, 4.771, 10.711], [9.165, 9.469, 4.101], [3.638, 6.196, 11.487], [6.612, 3.808, 12.136], [2.586, 7.139, 4.197], [6.868, 10.004, 6.874], [7.017, 1.439, 11.998], [0.032, 5.821, 6.859], [10.047, 7.239, 0.519], [2.288, 4.773, 4.357], [0.914, 8.258, 10.0], [4.282, 3.869, 3.642], [9.093, 7.348, 7.65], [0.955, 8.333, 12.329], [3.975, 4.203, 1.303], [7.444, 9.915, 0.457], [9.018, 7.171, 12.27], [4.595, 8.363, 4.578], [6.345, 13.55, 8.852], [4.133, 13.855, 2.426], [13.147, 8.899, 13.777], [5.19, 10.464, 3.705], [0.121, 8.987, 2.014]], "Te": [[12.168, 11.264, 9.185], [0.522, 13.009, 5.949], [11.169, 3.411, 0.67], [11.852, 4.673, 5.955], [1.672, 9.77, 6.545], [9.113, 2.164, 4.102], [5.131, 11.498, 7.985], [3.301, 7.63, 9.413], [6.143, 10.105, 11.029], [2.16, 12.278, 9.88], [1.903, 4.13, 6.772], [1.357, 1.837, 12.567], [4.589, 4.008, 10.61], [10.944, 0.409, 12.236], [7.254, 6.032, 8.851], [9.752, 2.552, 8.655], [8.084, 11.487, 12.444], [12.77, 0.473, 3.003], [0.379, 4.366, 2.736], [13.423, 1.385, 9.007], [3.879, 12.498, 4.634]]}}, "structure_relaxed_by_dft": {"cubic_cell_side_angstrom": 13.868, "positions_angstrom": {"Ge": [[5.029, 7.0, 13.148], [7.158, 5.858, 4.023], [5.298, 10.554, 1.295], [6.007, 0.285, 5.174], [0.49, 13.134, 12.17], [7.34, 2.158, 2.054], [2.12, 12.398, 0.228], [10.516, 1.328, 2.115], [8.977, 7.229, 5.108], [8.338, 5.154, 11.085], [0.618, 7.742, 5.451], [5.302, 1.722, 3.334], [1.754, 0.389, 8.223], [7.214, 0.163, 0.231], [11.362, 10.337, 4.657], [4.753, 12.721, 0.282], [3.574, 1.911, 13.821], [12.212, 11.812, 2.823], [0.632, 10.395, 8.943], [9.02, 1.032, 10.567], [1.41, 5.912, 12.415], [12.639, 8.31, 3.915], [9.971, 5.295, 1.948], [3.822, 8.688, 0.617], [9.417, 9.369, 1.615], [12.062, 11.866, 6.532], [6.939, 8.292, 12.571], [10.89, 6.683, 9.014], [1.483, 2.788, 9.913], [13.371, 6.545, 9.041], [5.932, 4.983, 0.254], [7.631, 4.589, 1.992], [12.845, 1.379, 6.206], [1.946, 5.507, 0.942], [11.02, 6.357, 4.017], [9.689, 13.509, 0.436]], "Se": [[0.718, 11.165, 2.447], [5.301, 0.429, 10.766], [2.074, 0.769, 1.71], [8.47, 12.967, 9.19], [10.791, 13.834, 6.413], [11.998, 4.011, 11.447], [12.21, 6.822, 13.823], [10.429, 8.243, 10.838], [5.514, 4.745, 5.304], [2.664, 9.799, 12.648], [12.022, 10.773, 12.917], [5.941, 1.364, 7.296], [7.976, 12.889, 4.605], [5.977, 7.571, 2.796], [8.752, 9.627, 7.957], [5.573, 8.049, 6.579]], "Si": [[10.779, 11.307, 0.938], [10.337, 4.54, 9.976], [2.095, 7.687, 1.964], [7.27, 10.73, 4.676], [0.13, 4.788, 10.607], [9.131, 9.453, 4.04], [3.597, 6.138, 11.435], [6.591, 3.782, 12.103], [2.585, 7.135, 4.184], [6.803, 9.999, 6.815], [7.059, 1.426, 11.98], [13.864, 5.853, 6.81], [10.026, 7.215, 0.498], [2.253, 4.756, 4.309], [0.903, 8.275, 9.947], [4.24, 3.81, 3.563], [9.005, 7.35, 7.585], [0.965, 8.296, 12.269], [3.911, 4.101, 1.222], [7.412, 9.889, 0.396], [8.983, 7.145, 12.228], [4.602, 8.341, 4.505], [6.324, 13.553, 8.823], [4.107, 13.792, 2.337], [13.106, 8.905, 13.682], [5.184, 10.451, 3.676], [0.118, 8.972, 1.963]], "Te": [[11.988, 10.933, 8.977], [0.542, 12.963, 6.02], [11.061, 3.376, 0.594], [11.74, 4.744, 5.966], [1.743, 9.798, 6.618], [9.061, 2.189, 4.096], [5.071, 11.506, 7.96], [3.276, 7.558, 9.346], [6.178, 10.07, 10.885], [2.206, 12.225, 10.086], [1.853, 4.144, 6.722], [1.149, 1.943, 12.504], [4.517, 3.907, 10.624], [11.031, 0.309, 12.108], [7.159, 6.057, 8.839], [9.669, 2.59, 8.552], [8.099, 11.457, 12.337], [12.763, 0.468, 3.03], [0.322, 4.36, 2.688], [13.232, 1.289, 9.073], [3.912, 12.489, 4.605]]}}, "run_times": ["melt and quench on a learned NEP in LAMMPS, and an anneal on PET-MAD-S 1.6, 6 runs (100 atoms): 745 to 1,446 s each on 4 vCPUs (AMD EPYC, Intel Xeon).", "r²SCAN+rVV10 relaxation in VASP, 6 runs (100 atoms): 340 to 1,103 s each on 16 vCPUs (AMD EPYC, Intel Xeon).", "r²SCAN response to a field in VASP, 3 runs (100 atoms): 1,032 to 3,316 s each on 16 vCPUs (AMD EPYC, Intel Xeon).", "r²SCAN+rVV10 force constants in VASP, 3 runs (100 atoms): 511 to 651 s each on 16 vCPUs (AMD EPYC).", "r²SCAN+rVV10 elastic constants in VASP, 6 runs (100 atoms): 689 to 1,181 s each on 16 vCPUs (AMD EPYC, Intel Xeon).", "HSE06 levels in VASP, 4 runs (100 atoms): 140 to 189 s each on 16 vCPUs (AMD EPYC).", "r²SCAN optical spectrum in VASP, 4 runs (100 atoms): 350 to 716 s each on 16 vCPUs (AMD EPYC).", "r²SCAN response to a field in VASP, with no result: 86 s on 16 vCPUs (AMD EPYC)."]}